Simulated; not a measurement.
{"formula": "Ba2MnHfTe5", "space_group": "Cmc2_1", "property": "magnetic ordering temperature, exchange couplings and magnons", "method": {"name": "r²SCAN linear response, with a classical Monte Carlo", "program": "The DFT code and UppASD 6.0.2"}, "notes": ["The spins are turned slightly, with all the electrons free to relax, and the energy is mapped on E = −Σ J e·e over pairs of unit vectors, so a positive J favours parallel spins.", "The magnons are from linear spin-wave theory without anisotropy.", "The Curie–Weiss temperature is much rougher than an ordering temperature, and can have the wrong sign where couplings compete.", "A coupling's neighbours are the number of such pairs that an atom of its first site has, on average.", "With the same couplings, quantum spins S would have mean-field and Curie–Weiss temperatures (S + 1)/S times as large as these classical ones.", "The values leave out spin–orbit coupling.", "The remaining notes are on the crystal's structure and ground state.", "Without a U, the gap in r²SCAN+rVV10 of a compound with moments on an open d shell can be several times too narrow.", "With spin–orbit coupling a gap in r²SCAN+rVV10 is usually too narrow, so it needn't be nearer the real one than the gap without.", "r²SCAN+rVV10 can choose the wrong magnetic order, or give one to a crystal that really has none."], "caution": "Some of these results are doubtful; see the notes after them.", "structure": {"cell": {"a": 4.433, "b": 19.961, "c": 13.895}, "sites": [["Ba", "4a", 0, 0.1248, 0], ["Ba", "4a", 0, 0.1145, 0.3745], ["Mn", "4a", 0, 0.433, 0.1248], ["Hf", "4a", 0, 0.2045, 0.7059], ["Te", "4a", 0, 0.06, 0.735], ["Te", "4a", 0, 0.3018, 0.0601], ["Te", "4a", 0, 0.2879, 0.3434], ["Te", "4a", 0, 0.3469, 0.6902], ["Te", "4a", 0, 0.4998, 0.9605]], "relaxed_in": "r²SCAN+rVV10", "starting_structure": "a calculated one from the Alexandria database"}, "values": {"neel_temperature_K": 19, "mean_field_temperature_K": 105, "curie_weiss_temperature_K": -104, "model_keeps_the_order": true, "magnon_bandwidth_meV": 11, "fastest_magnon_speed_km_per_s": 7.6, "slowest_magnon_speed_km_per_s": 0.14, "mean_spins_with_what_they_induce_μB": {"Mn": 4.93}, "chief_couplings": [{"pair": "Mn–Mn", "distance_Å": 4.43, "neighbours": 2, "spins": "opposed", "J_meV": -12.8}, {"pair": "Mn–Mn", "distance_Å": 8.66, "neighbours": 4, "spins": "opposed", "J_meV": -0.32}, {"pair": "Mn–Mn", "distance_Å": 8.87, "neighbours": 2, "spins": "parallel", "J_meV": 0.28}, {"pair": "Mn–Mn", "distance_Å": 10.22, "neighbours": 4, "spins": "half opposed", "J_meV": -0.15}]}, "ground_state": {"method": "r²SCAN+rVV10", "program": "dft", "energy_above_hull_meV_per_atom": 38, "magnetic_order": "antiferromagnetic"}, "notes_on_the_results": {"notes": ["In this calculation it is an insulator, with a gap of 0.51 eV. That is judged on a k-mesh, between whose points so narrow a gap may close.", "All of one atom's couplings add up to: Mn +27.2 meV. In such a sum each counts as positive where it favours this order. The model fades them out between 7 and 14 Å, and each sum is of the faded ones, though the chief couplings are given whole. In the model, parallel spins lie 27 meV per spin above this order, with the structure held.", "This order isn't quite stable in the model, but cooling it in UppASD finds nothing that is lower by a thousandth of its energy.", "In one direction its order has next to no stiffness, since its layers or chains are hardly coupled or since couplings cancel, and a lone layer or chain of such spins never quite orders. So the Monte Carlo's figure is only an estimate: the temperature at which the order spreads across the finite sample that was simulated, or across one of its layers. Whether and where the real crystal orders would depend on its anisotropy and on quantum fluctuations, which are left out.", "The response is on a k-mesh of 24 points, with a smearing of 0.05 eV.", "For Cr, Mn, Fe and Ni, r²SCAN's couplings are usually too strong (judging by Alaei et al., arXiv:2504.15764). Classical spins order too low, which partly hides that in the temperature.", "The remaining notes are on the crystal's structure and ground state.", "The crystal's relaxation moved far from the starting structure.", "The ground state's band edges weren't searched for again with spin–orbit coupling, so its gap with that may be too wide."]}, "run_times": {"this_property": ["r²SCAN single point (36 atoms, 12 k-points, spin-polarised, light settings): 71 s on 16 vCPUs (Intel Xeon).", "r²SCAN single point with exchange couplings (36 atoms, 24 k-points, spin-polarised): 4.6 min on 60 vCPUs (Intel Xeon).", "UppASD, classical Heisenberg Monte Carlo temperature scan with the model's ground state and spin waves (4 spins and 68 couplings per cell, supercells of some thousands of spins): 93 s on 2 vCPUs (AMD EPYC).", "UppASD, classical Heisenberg Monte Carlo temperature scan with the model's ground state and spin waves, repeated with runs 16 times as long (4 spins and 68 couplings per cell, supercells of some thousands of spins): 7.5 min on 4 vCPUs (AMD EPYC).", "Together these used 5.5 vCPU-hours."]}}